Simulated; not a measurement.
{"formula": "CdBeTe2", "space_group": "I-42d", "property": "point defect", "of": {"defect": "Cd on Te's site"}, "method": {"name": "r²SCAN+rVV10 supercell at one k-point, searched from several starting structures in PBEsol, corrected for its size, and set against HSE06's band edges", "program": "VASP 6.6.1, with our DFT code for the band edges and the permittivity, and pydefect 0.10.1 for the correction"}, "notes": ["Charges from +2 to −4 were calculated, in a supercell of 48 atoms whose images lie 11.4 Å apart. There, at one mean-value k-point, away from Γ, VASP relaxed 22 defect structures with PBEsol, and then, with r²SCAN+rVV10, the best at each charge that the defect held. A relaxation stops, often at its first step in the second functional, once it is predicted to gain under 4 meV more in the first or 8 meV in the second, and that gain is counted. One that runs out of steps may have up to 50 meV left. The size correction (after Kumagai and Oba) uses a static permittivity of 9.6 to 10.0 by axis.", "The remaining notes are on the crystal's structure and ground state.", "The gap in r²SCAN+rVV10 is typically 20 to 30% too narrow, by our tests.", "With spin–orbit coupling a gap in r²SCAN+rVV10 is usually too narrow, so it needn't be nearer the real one than the gap without."], "caution": "Some of these results are doubtful; see the notes after them.", "values": {"host_band_gap_eV": 2.73, "stable_charges": [2, 1, 0, -1, -2], "transition_levels": [{"charges": "+2/+1", "above_valence_band_eV": 0.9, "below_conduction_band_eV": 1.84}, {"charges": "+1/0", "above_valence_band_eV": 1.11, "below_conduction_band_eV": 1.63}, {"charges": "0/-1", "above_valence_band_eV": 1.73, "below_conduction_band_eV": 1.01}, {"charges": "-1/-2", "above_valence_band_eV": 2.35, "below_conduction_band_eV": 0.38}], "formation_energy_with_fermi_level_at_valence_band_top_eV": {"+2": 0.66, "+1": 1.56, "0": 2.67, "-1": 4.39, "-2": 6.74, "-3": 10.05, "-4": 13.13}, "formation_energy_with_fermi_level_in_mid_gap_eV": 2.67, "growth_for_these_energies": {"favours_the_defect": "most", "chemical_potentials_from_elements_at_0_K_eV": {"Cd": -0.11, "Te": -0.92}, "in_equilibrium_with": ["the phases into which the crystal would decompose, in its place", "elemental Be", "solid BeTe from the Materials Project", "solid CdTe from the Materials Project"]}, "opposite_growth": {"chemical_potentials_from_elements_at_0_K_eV": {"Cd": -1.03, "Te": 0.0}, "in_equilibrium_with": ["the phases into which the crystal would decompose, in its place", "elemental Te", "solid CdTe from the Materials Project"], "adds_to_formation_energy_eV": 1.84}, "unpaired_electrons": {"+2": 0, "+1": 1, "0": 0, "-1": 1, "-2": 0}, "capture_of_a_carrier": {"charge_before": 1, "captures": "electron", "zero_phonon_line_eV": 1.63, "relaxation_energy_eV": 0.38, "mean_phonon_energy_meV": 23, "huang_rhys_factor": 16.6, "classical_barrier_to_nonradiative_capture_eV": 1.02, "emission_peak_if_radiative_eV": 1.25, "emission_width_at_300_K_eV": 0.34}}, "structure": {"cell": {"a": 6.141, "c": 11.774}, "sites": [["Cd", "4a", 0, 0, 0], ["Be", "4b", 0, 0, 0.5], ["Te", "8d", 0.3002, 0.25, 0.125]], "relaxed_in": "r²SCAN+rVV10", "starting_structure": "a calculated one from the Alexandria database"}, "ground_state": {"method": "r²SCAN+rVV10", "program": "our DFT code", "energy_above_hull_meV_per_atom": 18, "magnetic_order": "none"}, "notes_on_the_results": {"notes": ["Aligned by the mean electrostatic potential, HSE06's valence-band top lies 0.25 eV below r²SCAN+rVV10's, and its conduction-band bottom 0.19 eV above r²SCAN+rVV10's, whose gap is 2.29 eV with the supercell's settings. These values leave out spin–orbit coupling, which narrows the ground state's gap by 0.26 eV. Unless it is said below, a deep level stays put while those edges move, so its depth changes by that edge's shift.", "At a charge of −2, it has 2 Be at 2.30 to 2.59 Å and 2 Cd at 2.69 to 2.77 Å, where Te had 2 Be at 2.46 Å and 2 Cd at 2.81 Å, and lies 0.8 Å off the site, and one Cd atom has moved 1.6 Å off its site. At a charge of −1, with one unpaired electron and 70% of the atoms' spin on two Be and one Cd, it has 2 Be at 2.39 to 2.44 Å and 2 Cd at 2.92 Å, where Te had 2 Be at 2.46 Å and 2 Cd at 2.81 Å, and lies 0.6 Å off the site, and 2 Cd atoms have moved 0.7 to 0.8 Å off their sites. At a charge of 0, it has 2 Be at 2.42 to 2.73 Å and 2 Cd at 2.89 to 2.94 Å, where Te had 2 Be at 2.46 Å and 2 Cd at 2.81 Å, and lies 0.6 Å off the site, and 2 Cd atoms have moved 0.6 to 0.8 Å off their sites. At a charge of +1, with one unpaired electron and 49% of the atoms' spin on two Cd and one Be, it has 2 Be at 2.55 to 2.83 Å and 2 Cd at 2.92 Å, where Te had 2 Be at 2.46 Å and 2 Cd at 2.81 Å, and lies 0.5 Å off the site. At a charge of +2, it has 2 Be at 2.83 to 2.90 Å and 2 Cd at 3.11 to 3.15 Å, where Te had 2 Be at 2.46 Å and 2 Cd at 2.81 Å.", "These energies put the crystal 18 meV per atom above its competing phases of other formulas, which is within the functional's error, so it is taken as level with them, which narrows the chemical potentials' range or fixes them.", "At a charge of +1 the defect can capture an electron from the conduction-band bottom, which frees 1.63 eV. The atoms then move, by 5.5 amu^½ Å in mass-weighted distance, and give 0.38 eV to phonons, so the emission peaks at 1.25 eV. Of that relaxation, 0.06 eV is the correction for the cell's size, mostly for the ions' polarisation beyond it. The motion and its forces are only those within the cell. By the forces that set off that motion, the phonons' mean energy is 23 meV, and so the Huang–Rhys factor is 17. That makes the band 0.22 eV wide at half its height in the cold, and 0.34 eV at 300 K. The two states' parabolas cross 1.0 eV up, which is the classical barrier to capture without light. Any error in HSE06's gap passes into these energies. Stiff modes rule the phonons' mean energy, so the Huang–Rhys factor is a lower bound. In our tests in GaN, this method's emission peaks were 0.15 to 0.9 eV too low.", "These further numbers aren't settled. At a charge of −1 the search for a trapped hole found one that is bound by 2.15 eV, but only 20% of it lies on its leading atom. The distortion that traps the hole costs 0.28 eV, so that its light would peak at 0.30 eV.", "At a charge of −3, where it isn't stable, the last carriers may be the band's own, which only so small a cell holds near the defect. The size correction reaches 3.1 eV, so the energy at a charge of −3 and −4 is less sure. The charge +1 is stable by only 0.10 eV, which is within this method's error, so it may not be stable at all. Only the nearest neighbours are listed, so longer bonds may be left out. HSE06 often makes so wide a gap too narrow, by a few tenths of an eV or, in the widest, by over 2 eV, so levels may lie further from one edge or both than is given, and one just inside the true gap may be missed. The edges' error also passes into the formation energies of charged states, and of those with a shallow or localised carrier."], "on_the_method": {"known_error": "This sort of defect wasn't checked systematically, but donors' levels deeper than 0.1 eV were 0.4 eV from measured ones on average, and anion vacancies' 0.6 eV; formation energies were 0.5 eV off for Schottky and Frenkel pairs, nearly all in halides, and a like calculation of neutral oxygen vacancies was 0.8 eV off."}}, "run_times": {"this_property": ["Our DFT code, r²SCAN single point, 2 runs (8 atoms): 7 s (75 k-points) and 13 s (200 k-points) on 4 vCPUs (AMD EPYC).", "Our DFT code, r²SCAN single point with band energies, 3 runs (8 atoms, 75 k-points): from 10 s (bands at 9 k-points) to 19 s (bands at 49 k-points) on 4 vCPUs (AMD EPYC), summing to 39 s.", "Our DFT code, HSE06 single point with band energies (8 atoms, 75 k-points, bands at 3 k-points): 84 s on 16 vCPUs (AMD EPYC).", "Our DFT code, r²SCAN single point with band energies (8 atoms, 5×5×5 k-mesh, bands at 4 k-points): 8 s on 4 vCPUs (AMD EPYC).", "Our DFT code, r²SCAN DFPT Γ-point phonons, permittivity and Born charges with their ground state (8 atoms, 75 k-points, further k-points of its own for the field's response): 38 s on 16 vCPUs (AMD EPYC).", "pydefect, finite-size charge corrections, 30 runs: 2 to 3 s each on 4 vCPUs (Intel Xeon), summing to 66 s.", "Its runs, timed or not, include those on the perfect crystal, and any on an element, but not those behind its hull of competing phases."]}}